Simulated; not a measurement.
{"formula": "SrYAgS3", "space_group": "Pnma", "property": "spin–orbit splittings at the band edges", "method": {"name": "r²SCAN with spin–orbit coupling", "program": "dft", "known_error": "In our tests on 11 semiconductors with no atom heavier than tellurium, r²SCAN's split-off energies were typically 5% under the measured ones (in Carrier and Wei, arXiv:cond-mat/0403409), while its gaps are usually too narrow, and its spin splittings have had only one test against measurement (Sakano et al., arXiv:1205.3005)."}, "notes": ["The bands, and so the gap, were made self-consistent with spin–orbit coupling, with no atom moved.", "The crystal has an inversion, which with time reversal keeps every level twofold, so no band's spins are split.", "The remaining notes are on the crystal's structure and ground state.", "r²SCAN puts Cu's and Ag's filled d levels too high, so such a compound's gap is typically 0.6 to 1.1 eV too narrow, and can close."], "caution": "The crystal's structure or ground state is in some doubt; see the notes after the results.", "values": {"r²SCAN_gap_without_the_coupling_eV": 2.11, "r²SCAN_gap_with_the_coupling_eV": 2.11, "valence_top_at": "Γ", "conduction_bottom_at": "Γ", "valence_spin_splitting_meV": 0, "valence_spin_splitting_coefficient_α_eV_Å": 0, "conduction_spin_splitting_meV": 0, "conduction_spin_splitting_coefficient_α_eV_Å": 0}, "structure": {"cell": {"a": 10.356, "b": 4.039, "c": 13.284}, "sites": [["Ag", "4c", 0.2369, 0.25, 0.2242], ["Sr", "4c", 0.2687, 0.25, 0.5013], ["Y", "4c", 0.0141, 0.25, 0.7446], ["S", "4c", 0.0414, 0.25, 0.115], ["S", "4c", 0.2617, 0.25, 0.8383], ["S", "4c", 0.4267, 0.25, 0.1098]], "relaxed_in": "r²SCAN", "starting_structure": "a calculated one from the Open Quantum Materials Database"}, "ground_state": {"method": "r²SCAN", "program": "dft", "energy_above_hull_meV_per_atom": 29, "magnetic_order": "none"}, "notes_on_the_results": {"notes": ["Without the coupling, neither edge is a threefold level that lies clear of the other bands, so no split-off energy is given.", "The remaining notes are on the crystal's structure and ground state.", "Another structure of this formula, one from OQMD in space group C2/m, lies 25 meV per atom below the crystal."]}, "run_times": {"this_property": ["r²SCAN+SOC single point with band energies (24 atoms, 20 k-points, with a search for the band edges over many further k-points): 30 s on 16 vCPUs (Intel Xeon)."]}}